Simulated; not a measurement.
{"formula": "Li4TaN3", "space_group": "Ibca", "property": "refractive index and optical absorption", "method": {"name": "r²SCAN by independent particles, moved to HSE06's gap, without excitons, local fields, phonons or spin–orbit coupling", "program": "dft", "known_error": "In our tests on 54 crystals with direct gaps over 1.2 eV, it missed the refractive index measured below the gap by 3% on average, while Abbe numbers were about a quarter too high, and absorption near the edge was often only half the measured."}, "notes": ["The onsets share the error of HSE06's gap. In our tests on 150 semiconductors to which it gave 1 to 4 eV, HSE06 missed the measured gap by 0.3 eV on average, and was up to about 1 eV too narrow in ionic ones.", "Coordinates of k are in the reciprocal axes of the conventional cell.", "The remaining notes are on the crystal's structure and ground state.", "The gap in r²SCAN is typically 20 to 30% too narrow, by our tests."], "structure": {"cell": {"a": 4.886, "b": 9.678, "c": 14.094}, "sites": [["Li", "8c", 0.093, 0, 0.25], ["Li", "8e", 0, 0.25, 0.2257], ["Li", "16f", 0.0239, 0.0354, 0.0854], ["Ta", "8e", 0, 0.25, 0.419], ["N", "8d", 0.25, 0.3659, 0], ["N", "16f", 0.1819, 0.1246, 0.8364]], "relaxed_in": "r²SCAN", "starting_structure": "a measured one from the Crystallography Open Database"}, "values": {"refractive_index_at_long_wavelengths": 2.22, "electronic_permittivity": 4.93, "refractive_index_at_589_nm": 2.3, "refractive_index_at_589_nm_by_polarisation": {"along a": 2.24, "along b": 2.3, "along c": 2.37}, "birefringence_at_long_wavelengths": 0.119, "birefringence_at_589_nm": 0.134, "abbe_number": 21, "onset_of_direct_absorption_at_1_per_μm_eV": 4.2, "onset_above_band_gap_eV": 0.39, "onset_of_direct_absorption_at_10_per_μm_eV": 4.65, "direct_absorption_at_589_nm_per_μm": 0, "efficiency_of_an_ideal_solar_cell_0.5_μm_thick_by_direct_absorption_percent": 0.0}, "ground_state": {"method": "r²SCAN", "program": "dft", "energy_above_hull_meV_per_atom": 0, "magnetic_order": "none"}, "notes_on_the_results": {"notes": ["Every transition is moved up by 0.71 eV, which makes the least direct gap 4.00 eV, as in HSE06. The band gap in HSE06 is 3.82 eV, and without phonons nothing is absorbed between the two.", "The transition across r²SCAN's least direct gap, at a point near k = (0, 0, 0.17), is weak: its Kane energy 2|p|²/m is 0.11 eV, as a mean over polarisations (0.00 along a, 0.34 along b and 0.00 along c). The first transition at that point whose mean Kane energy is 1 eV or more lies 0.93 eV higher.", "Some polarisation reaches 1 per μm at 4.03 eV, and at 4.29 eV all of them do, a spread of 0.27 eV. By axis, it is first reached at 4.23 eV along a, 4.03 eV along b and 4.29 eV along c. In between, the strongest absorption falls back to 1.4 per μm, at 4.14 eV.", "Up to 11 eV, the mean ε₂, smoothed, has peaks of 8.4 at 6.3 eV and 4.3 at 10.5 eV."]}, "run_times": {"this_property": ["HSE06 single point with band energies (32 atoms, 24 k-points, bands at 2 k-points): 33 s on 16 vCPUs (AMD EPYC).", "r²SCAN single point with independent-particle optics, 2 runs (32 atoms, 48 k-points): 24 s (1 k-point for the optics, 66 empty bands) and 9.7 min (100 empty bands) on 4 vCPUs (AMD EPYC).", "Together these used 49 vCPU-minutes."]}}